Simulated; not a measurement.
{"formula": "Na2CaUO4", "space_group": "P2/m", "property": "magnetic ground state among collinear orders", "method": {"name": "r²SCAN+U (U = 1 eV on uranium)", "program": "dft", "known_error": "On oxides and halides of Ce and uranium we have tested it on only two measured magnets, which are too few to give its error."}, "notes": ["The moments are spins alone, and a site's is that within a sphere whose radius is about 0.4 of its atom's shortest bond.", "A label such as O1 counts that element's sites, in the structure's order.", "The values with spin–orbit coupling rest on a further run, with no atom moved and the spins started along c. All the others leave it out. A small change in an actinide's spin doesn't show that the coupling matters little.", "The moments on uranium are the spins alone, without the orbital moment, which opposes the spin and is usually as large or larger. The real moments on uranium, and their order, may be quite different, or they may vanish.", "In our tests on UO₂, CeO₂ and CeF₃, the gap in r²SCAN+U was about 1 to 3 eV too narrow (against the measured gaps in Chen and Kaltsoyannis, J. Phys. Chem. C 126, 11426, 2022; Lukens et al., Chemical Science, 2023; and Itoh et al., Journal of Luminescence, 2009).", "With spin–orbit coupling a gap in r²SCAN+U is usually too narrow, so it needn't be nearer the real one than the gap without."], "caution": "Some of these results are doubtful; see the notes after them.", "values": {"magnetic_order": "ferromagnetic", "kind_of_order_is_decided_in_this_method": false, "net_moment_μB_per_formula_unit": 2.0, "magnetisation_T": 0.2, "site_moments_μB": {"U": 1.62, "O1": -0.04}, "with_spin_orbit": {"sizes_of_spin_moments_μB": {"U": 1.54}, "net_spin_moment_μB_per_formula_unit": 1.92}, "without_it_on_the_same_k_points": {"sizes_of_spin_moments_μB": {"U": 1.62}, "net_spin_moment_μB_per_formula_unit": 2.0}, "list_of_orders": [{"order": "parallel spins", "energy_meV_per_magnetic_atom": 0}, {"order": "spins opposed in none of the U–U pairs at 3.51 Å, all at 5.81 Å and none at 5.93 Å", "energy_meV_per_magnetic_atom": 0.2}, {"order": "spins opposed in none of the U–U pairs at 3.51 Å, none at 5.81 Å and all at 5.93 Å", "energy_meV_per_magnetic_atom": 0.8}, {"order": "spins opposed in none of the U–U pairs at 3.51 Å, all at 5.81 Å and all at 5.93 Å", "energy_meV_per_magnetic_atom": 1.0}, {"order": "spins opposed in all of the U–U pairs at 3.51 Å, none at 5.81 Å and none at 5.93 Å", "energy_meV_per_magnetic_atom": 10.8}]}, "structure": {"cell": {"a": 5.814, "b": 3.505, "c": 5.933, "beta": 108.96}, "sites": [["Na", "1a", 0, 0, 0], ["Na", "1f", 0, 0.5, 0.5], ["Ca", "1e", 0.5, 0.5, 0], ["U", "1g", 0.5, 0, 0.5], ["O", "2m", 0.2888, 0, 0.743], ["O", "2n", 0.2783, 0.5, 0.2696]], "relaxed_in": "r²SCAN+U (U = 1 eV on uranium)", "starting_structure": "a calculated one from the Alexandria database"}, "ground_state": {"method": "r²SCAN+U", "program": "dft", "energy_above_hull_meV_per_atom": 29}, "notes_on_the_results": {"notes": ["By their coarse meshes of k-points, the list's energies can be several meV off.", "The magnetic order is undecided, since the lowest states are too close to rank with confidence. One of them has opposed spins and no net moment, and the values are for another.", "This is the lowest state found from ten collinear starts. The list's distances and energies, per U, are from rougher runs with fewer k-points, on the structure relaxed from parallel spins. With the full k-points, and relaxed only where that promised a gain, the best other state lies 0.2 meV per U higher. In the rougher runs, an opposed order at +0.8 meV per U has a gap in r²SCAN+U that is 0.13 eV wider than parallel spins'. The list leaves out further states, from +5.6 up.", "The electrons with a U may settle in several states, and this is the lowest that a search found in this cell."]}}